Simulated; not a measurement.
{"series": "the step X–H + H in a bond of the channel → bare X + H₂, in a cell of charge +1 (X is the site's own atom), at the dangling bonds in a stack of HfO₂ on Si(001)", "what_changes": "the site", "about": "These values are gathered from the members' own records, and the series may have further members that aren't given here. A pair of members is compared in the methods that have both. The methods disagree on it if two put it in opposite orders, each by more than any stated margin, and it's otherwise too close to tell if one is within that margin. Signs are counted likewise. A percentage is null where the mean size is within the margin. Agreement between methods doesn't show that they're right.", "quantities": [{"quantity": "the barrier from the start, in eV", "methods_and_checks": ["Plane-wave PAW DFT, with waves that fade out about a cutoff of 510 eV and end at 561, the one k-point (¼, ¼, ¼) and 0.01 eV of Gaussian smearing. A learned potential proposed each route, and r²SCAN and HSE06 each relaxed its ends and its elastic band, unless a member's note says otherwise. The other hybrids are single points on HSE06's path, and the other functionals on r²SCAN's. Each member has its own lowest route, so the partner atoms can differ, as well as what the series changes. A route has a start and an end. Each is this route's own local minimum, with the reactants or the products side by side, and their lowest form can lie well under it. A site alone was relaxed once from the clean stack's structure, with no search for lower forms. Against 10 measured activation energies of H₂'s reaction with dangling bonds and of the H's loss, with zero-point terms, HSE06 was 0.35 eV off on average (16% of their size). That missed our marks, but beat predicting no change between like cases. The others' mean misses were: HISS 0.36 eV (17%), r²SCAN 0.39 eV (18%). At the Si and Ge of a channel, its barriers counted from H₂ in the gas were on average 0.33 eV too low (21%), and its energies to free an H atom 0.48 eV too high (18%). Some of the measured barriers count from H₂ dissolved in the oxide, which could move that first error by 0.1 eV (6%) either way. Those are all in Si, SiGe, SiC or SiO₂, and no other material's, passivant's or step's energy was checked. For HfO₂ on Si(001), the HSE06 barrier for holes from Si into amorphous HfO₂, as a mean over its interfaces, is 0.20 eV (8%) under the median of 6 laboratories' measurements, which span 0.6 eV. For HfO₂ on Si(001), the HSE06 barrier for electrons from the valence edge of Si into amorphous HfO₂, as a mean over its interfaces, is 0.07 eV (2%) under one laboratory's measurement. "], "members": [{"member": "a dangling bond on Si, backed by three Si, at H111, 0.6 Å into the Si from interface 1, the upper (001) face of Si under HfO₂", "note": "HSE06 gave no path of its own. Its end relaxed to quite another structure. The hybrids' values are single points on r²SCAN's path.", "HSE06": 2.49, "HISS": 2.86, "r²SCAN": 2.38}, {"member": "a dangling bond on Si, backed by three Si, at H124, 0.7 Å into the Si from interface 2, the lower (001) face of Si under HfO₂", "note": "The two paths differ in whether Hf169–H238 changes, so some of the functionals' spread may come from that.", "HSE06": 0.91, "HISS": 1.05, "r²SCAN": 0.92}, {"member": "a dangling bond on Si, backed by two Si and one O, at H122, 0.6 Å into the Si from interface 2, the lower (001) face of Si under HfO₂", "HSE06": 1.08, "HISS": 1.26, "r²SCAN": 1.05}], "agreement": {"margin": 0.05, "all methods": {"on_each_member's_sign": {"agree": 3, "disagree": 0}, "on_each_pair's_order": {"agree": 3, "disagree": 0}}, "HISS against HSE06": {"on_each_member's_sign": {"agree": 3, "disagree": 0}, "on_each_pair's_order": {"agree": 3, "disagree": 0}, "mean_difference": 0.23, "mean_absolute_difference_as_percent_of_the_mean_size": 15.4, "mean_absolute_difference_in_changes_between_members_as_percent_of_their_mean_size": 14.6}, "r²SCAN against HSE06": {"on_each_member's_sign": {"agree": 3, "disagree": 0}, "on_each_pair's_order": {"agree": 3, "disagree": 0}, "mean_difference": -0.0433, "mean_absolute_difference_as_percent_of_the_mean_size": 3.3, "mean_absolute_difference_in_changes_between_members_as_percent_of_their_mean_size": 7.6}}}, {"quantity": "the reverse barrier, in eV", "methods_and_checks": ["Plane-wave PAW DFT, with waves that fade out about a cutoff of 510 eV and end at 561, the one k-point (¼, ¼, ¼) and 0.01 eV of Gaussian smearing. A learned potential proposed each route, and r²SCAN and HSE06 each relaxed its ends and its elastic band, unless a member's note says otherwise. The other hybrids are single points on HSE06's path, and the other functionals on r²SCAN's. Each member has its own lowest route, so the partner atoms can differ, as well as what the series changes. A route has a start and an end. Each is this route's own local minimum, with the reactants or the products side by side, and their lowest form can lie well under it. A site alone was relaxed once from the clean stack's structure, with no search for lower forms. Against 10 measured activation energies of H₂'s reaction with dangling bonds and of the H's loss, with zero-point terms, HSE06 was 0.35 eV off on average (16% of their size). That missed our marks, but beat predicting no change between like cases. The others' mean misses were: HISS 0.36 eV (17%), r²SCAN 0.39 eV (18%). At the Si and Ge of a channel, its barriers counted from H₂ in the gas were on average 0.33 eV too low (21%), and its energies to free an H atom 0.48 eV too high (18%). Some of the measured barriers count from H₂ dissolved in the oxide, which could move that first error by 0.1 eV (6%) either way. Those are all in Si, SiGe, SiC or SiO₂, and no other material's, passivant's or step's energy was checked. For HfO₂ on Si(001), the HSE06 barrier for holes from Si into amorphous HfO₂, as a mean over its interfaces, is 0.20 eV (8%) under the median of 6 laboratories' measurements, which span 0.6 eV. For HfO₂ on Si(001), the HSE06 barrier for electrons from the valence edge of Si into amorphous HfO₂, as a mean over its interfaces, is 0.07 eV (2%) under one laboratory's measurement. "], "members": [{"member": "a dangling bond on Si, backed by three Si, at H111, 0.6 Å into the Si from interface 1, the upper (001) face of Si under HfO₂", "note": "HSE06 gave no path of its own. Its end relaxed to quite another structure. The hybrids' values are single points on r²SCAN's path.", "HSE06": 1.84, "HISS": 2.08, "r²SCAN": 1.75}, {"member": "a dangling bond on Si, backed by three Si, at H124, 0.7 Å into the Si from interface 2, the lower (001) face of Si under HfO₂", "note": "The two paths differ in whether Hf169–H238 changes, so some of the functionals' spread may come from that.", "HSE06": 0.43, "HISS": 0.48, "r²SCAN": 0.44}, {"member": "a dangling bond on Si, backed by two Si and one O, at H122, 0.6 Å into the Si from interface 2, the lower (001) face of Si under HfO₂", "HSE06": 0.74, "HISS": 0.82, "r²SCAN": 0.68}], "agreement": {"margin": 0.05, "all methods": {"on_each_member's_sign": {"agree": 3, "disagree": 0}, "on_each_pair's_order": {"agree": 3, "disagree": 0}}, "HISS against HSE06": {"on_each_member's_sign": {"agree": 3, "disagree": 0}, "on_each_pair's_order": {"agree": 3, "disagree": 0}, "mean_difference": 0.123, "mean_absolute_difference_as_percent_of_the_mean_size": 12.3, "mean_absolute_difference_in_changes_between_members_as_percent_of_their_mean_size": 13.5}, "r²SCAN against HSE06": {"on_each_member's_sign": {"agree": 3, "disagree": 0}, "on_each_pair's_order": {"agree": 3, "disagree": 0}, "mean_difference": -0.0467, "mean_absolute_difference_as_percent_of_the_mean_size": 5.3, "mean_absolute_difference_in_changes_between_members_as_percent_of_their_mean_size": 7.1}}}, {"quantity": "the reaction energy, in eV", "methods_and_checks": ["Plane-wave PAW DFT, with waves that fade out about a cutoff of 510 eV and end at 561, the one k-point (¼, ¼, ¼) and 0.01 eV of Gaussian smearing. A learned potential proposed each route, and r²SCAN and HSE06 each relaxed its ends and its elastic band, unless a member's note says otherwise. The other hybrids are single points on HSE06's path, and the other functionals on r²SCAN's. Each member has its own lowest route, so the partner atoms can differ, as well as what the series changes. A route has a start and an end. Each is this route's own local minimum, with the reactants or the products side by side, and their lowest form can lie well under it. A site alone was relaxed once from the clean stack's structure, with no search for lower forms. Against 10 measured activation energies of H₂'s reaction with dangling bonds and of the H's loss, with zero-point terms, HSE06 was 0.35 eV off on average (16% of their size). That missed our marks, but beat predicting no change between like cases. The others' mean misses were: HISS 0.36 eV (17%), r²SCAN 0.39 eV (18%). At the Si and Ge of a channel, its barriers counted from H₂ in the gas were on average 0.33 eV too low (21%), and its energies to free an H atom 0.48 eV too high (18%). Some of the measured barriers count from H₂ dissolved in the oxide, which could move that first error by 0.1 eV (6%) either way. Those are all in Si, SiGe, SiC or SiO₂, and no other material's, passivant's or step's energy was checked. For HfO₂ on Si(001), the HSE06 barrier for holes from Si into amorphous HfO₂, as a mean over its interfaces, is 0.20 eV (8%) under the median of 6 laboratories' measurements, which span 0.6 eV. For HfO₂ on Si(001), the HSE06 barrier for electrons from the valence edge of Si into amorphous HfO₂, as a mean over its interfaces, is 0.07 eV (2%) under one laboratory's measurement. "], "members": [{"member": "a dangling bond on Si, backed by three Si, at H111, 0.6 Å into the Si from interface 1, the upper (001) face of Si under HfO₂", "note": "HSE06 gave no path of its own. Its end relaxed to quite another structure. The hybrids' values are single points on r²SCAN's path.", "HSE06": 0.65, "HISS": 0.77, "r²SCAN": 0.62}, {"member": "a dangling bond on Si, backed by three Si, at H124, 0.7 Å into the Si from interface 2, the lower (001) face of Si under HfO₂", "note": "The two paths differ in whether Hf169–H238 changes, so some of the functionals' spread may come from that.", "HSE06": 0.48, "HISS": 0.57, "r²SCAN": 0.47}, {"member": "a dangling bond on Si, backed by two Si and one O, at H122, 0.6 Å into the Si from interface 2, the lower (001) face of Si under HfO₂", "HSE06": 0.34, "HISS": 0.44, "r²SCAN": 0.37}], "agreement": {"margin": 0.05, "all methods": {"on_each_member's_sign": {"agree": 3, "disagree": 0}, "on_each_pair's_order": {"agree": 3, "disagree": 0}}, "HISS against HSE06": {"on_each_member's_sign": {"agree": 3, "disagree": 0}, "on_each_pair's_order": {"agree": 3, "disagree": 0}, "mean_difference": 0.103, "mean_absolute_difference_as_percent_of_the_mean_size": 21.1, "mean_absolute_difference_in_changes_between_members_as_percent_of_their_mean_size": 9.7}, "r²SCAN against HSE06": {"on_each_member's_sign": {"agree": 3, "disagree": 0}, "on_each_pair's_order": {"agree": 3, "disagree": 0}, "mean_difference": -0.00333, "mean_absolute_difference_as_percent_of_the_mean_size": 4.8, "mean_absolute_difference_in_changes_between_members_as_percent_of_their_mean_size": 19.4}}}]}